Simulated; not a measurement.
{"formula": "K2BaRuO4", "space_group": "I-4m2", "property": "refractive index and optical absorption", "method": {"name": "r²SCAN by independent particles, moved to HSE06's gap, without excitons, local fields, phonons or spin–orbit coupling", "program": "dft", "known_error": "We have no test on magnets, and in our tests on 54 other crystals with direct gaps over 1.2 eV, it missed the refractive index measured below the gap by 3% on average."}, "notes": ["The onsets share the error of HSE06's gap. In our one test on a magnet of a 4d or 5d metal HSE06's gap was about 2 eV wider than the measured one, and in 44 magnetic insulators of 3d metals it missed by 0.7 eV on average.", "Coordinates of k are in the reciprocal axes of the conventional cell.", "The remaining notes are on the crystal's structure and ground state.", "r²SCAN can choose the wrong magnetic order, or give one to a crystal that really has none."], "caution": "Some of these results are doubtful; see the notes after them.", "structure": {"cell": {"a": 6.279, "c": 7.07}, "sites": [["K", "2a", 0, 0, 0], ["K", "2c", 0, 0.5, 0.25], ["Ba", "2b", 0, 0, 0.5], ["Ru", "2d", 0, 0.5, 0.75], ["O", "8h", 0.2882, 0.7882, 0.25]], "relaxed_in": "r²SCAN", "starting_structure": "a calculated one from the Alexandria database"}, "values": {"refractive_index_at_long_wavelengths": 2.07, "electronic_permittivity": 4.29, "refractive_index_at_589_nm": 2.0, "refractive_index_at_589_nm_by_polarisation": {"across c": 2.13, "along c": 1.72}, "birefringence_at_long_wavelengths": 0.331, "birefringence_at_589_nm": 0.417, "abbe_number": null, "onset_of_direct_absorption_at_1_per_μm_eV": 1.61, "onset_above_band_gap_eV": 0.13, "onset_of_direct_absorption_at_10_per_μm_eV": 3.67, "direct_absorption_at_589_nm_per_μm": 6.3, "efficiency_of_an_ideal_solar_cell_0.5_μm_thick_by_direct_absorption_percent": 19.0}, "ground_state": {"method": "r²SCAN", "program": "dft", "energy_above_hull_meV_per_atom": 52, "magnetic_order": "ferromagnetic"}, "notes_on_the_results": {"notes": ["Every transition is moved up by 1.33 eV, which makes the least direct gap 1.59 eV, as in HSE06. The band gap in HSE06 is 1.48 eV, and without phonons nothing is absorbed between the two.", "The transition across r²SCAN's least direct gap, at the zone-boundary point k = (0, 0, 1), is weak: its Kane energy 2|p|²/m is 0.02 eV, as a mean over polarisations (0.03 across c and 0.00 along c). That is summed over the 2 transitions within about 0.03 eV of the lowest. No transition at that point up to 3.0 eV higher has a mean Kane energy of 1 eV.", "Some polarisation reaches 1 per μm at 1.60 eV, and at 1.71 eV all of them do, a spread of 0.11 eV. By axis, it is first reached at 1.60 eV across c and 1.71 eV along c.", "Up to 9 eV, the mean ε₂, smoothed by 0.1 eV, has 5 peaks, of which the lowest in energy and the most prominent are 0.86 at 2.1 eV, 3.8 at 3.8 eV, 5.0 at 4.7 eV and 4.1 at 5.5 eV.", "Light of 589 nm lies above the direct gap, so the index there is the real part of a complex one, which we haven't tested and which can change fast with the wavelength. The mean index doesn't rise from 656 nm to 486, where it is 2.20 and 2.14, so it has no Abbe number.", "Sunlight (AM1.5G) offers 29.7 mA/cm² above the band gap of 1.48 eV, of which a film 500 nm thick on a mirror, with no reflection at its front, absorbs 17.7 by direct transitions. With only the radiative loss of a perfect absorber with that gap, a film's efficiency would be 19.0%. That is as uncertain as the absorption near the edge.", "The shift exceeds the gap that it corrects, so the strength of the absorption near the edge is uncertain. Where that absorption is strong, the index is uncertain too, even at long wavelengths. In a magnet one shift for all transitions is crude, and those within an ion's own shell, which colour many such crystals, are missing.", "HSE06 can hold up moments and open a false gap in a compound of a 4d or 5d metal that is really a metal, as many ruthenates and molybdates are.", "The remaining notes are on the crystal's structure and ground state.", "Without a U, the gap in r²SCAN of a compound with moments on an open d shell can be several times too narrow.", "The ground state leaves out spin–orbit coupling, which is strong on Ru, and can change or remove the moments, and with them the order and any gap."]}, "run_times": {"this_property": ["HSE06 single point with band energies (8 atoms, 75 k-points, bands at 4 k-points, spin-polarised): 73 s on 16 vCPUs (Intel Xeon).", "r²SCAN single point with independent-particle optics (8 atoms, 432 k-points, 74 bands, k·p interpolation between the k-points, spin-polarised): 1.7 min on 4 vCPUs (Intel Xeon).", "r²SCAN single point with independent-particle optics (8 atoms, 432 k-points, 1 k-point for the optics, 21 empty bands, spin-polarised): 91 s on 4 vCPUs (Intel Xeon).", "Together these used 32 vCPU-minutes."]}}